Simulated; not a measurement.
{"formula": "HfTi5N6", "space_group": "C2/m", "property": "optical response and colour of a metal", "method": {"name": "r²SCAN", "program": "dft", "known_error": "In our tests on 21 metals, its reflectance near 633 nm missed the measured one by 4 percentage points in the median, but by 19 to 28 in copper, TiN and AuAl₂, and in an earlier test by 38 in VN."}, "notes": ["The spectrum is that of independent particles, without local fields or spin–orbit coupling. The free electrons' damping isn't calculated, but taken as 0.1 eV. The transitions between bands are smeared by 0.1 eV, and their lifetimes, which would smooth peaks and dips, are left out.", "A reflectance is a flat surface's at normal incidence, and the colour is that of its mirror reflection in daylight. They and ε are means over polarisations. The film is free-standing and has that mean ε, and the sunlight is AM1.5G. The sphere is far smaller than the wavelength, and a value for a range is a mean over photon energy. The dip is the lowest clear local minimum from 390 to 750 nm, and its place is only rough.", "The lowest plasmon is taken as the first energy at which ε₁ rises through zero with an ε₂ under 2, or under 5 if that zero is sharp. The strongest peak of energy loss can lie far higher."], "values": {"unscreened_plasma_energy_of_free_electrons_eV": 6.63, "least_unscreened_plasma_energy_over_polarisations_eV": 6.26, "polarisation_of_plasmon_and_onset": "none, as they are those of the mean ε", "lowest_plasmon_eV": 2.77, "interband_onset_eV": null, "width_of_clear_window_above_plasmon_eV": 0.0, "reflectance_percent": {"450 nm": 21, "550 nm": 74, "633 nm": 87, "650 nm": 88}, "permittivity_at_633_nm": {"ε1": -9.4, "ε2": 2.4}, "dip_in_reflectance": {"wavelength_nm": 420, "reflectance_percent": 9}, "interband_ε2": {"0.5 eV": 62, "0.75 eV": 15, "1 eV": 6.9, "1.25 eV": 4.3, "1.5 eV": 2.8, "2 eV": 1.8, "3 eV": 1.7, "5 eV": 6.2}, "plasmonic_quality_−ε1/ε2_at_633_nm": 4.0, "colour_CIELAB": {"L*": 89, "a*": -7, "b*": 50, "C*": 50}, "sunlight_absorbed_by_an_opaque_piece_percent": 23, "daylight_through_a_10_nm_film_percent": 71, "width_of_hyperbolic_range_eV": 0.0, "absorption_of_a_small_sphere_in_water_um2_per_um3": {"400 to 700 nm": 48, "700 to 1350 nm": 1.5}, "mean_interband_ε2_from_800_to_2500_nm": 12}, "structure": {"cell": {"a": 5.255, "b": 9.113, "c": 5.251, "beta": 109.39}, "sites": [["Hf", "2a", 0, 0, 0], ["Ti", "2d", 0, 0.5, 0.5], ["Ti", "4g", 0, 0.332, 0], ["Ti", "4h", 0, 0.1707, 0.5], ["N", "4i", 0.2544, 0, 0.7467], ["N", "8j", 0.2462, 0.3312, 0.7457]], "relaxed_in": "r²SCAN", "starting_structure": "a calculated one from the Alexandria database"}, "ground_state": {"method": "r²SCAN", "program": "dft", "energy_above_hull_meV_per_atom": 21, "magnetic_order": "none"}, "notes_on_the_results": {"notes": ["The free electrons' plasma energy is 6.63 eV (6.9 at 34° from c, 6.7 at 53° from a and 6.3 along b). With the transitions between bands, the lowest plasmon lies at 2.77 eV, where the mean ε₁ rises through zero and ε₂, with the free electrons' part, is 1.7.", "Up to 8 eV, the mean ε₂ of the transitions between bands has a local peak of 9.1 at 5.8 eV. It is already over 1 at 0.3 eV, the lowest energy that is looked at, so no onset is given. It is over 1 at the plasmon, so no clear window, in which it would stay under 1, opens there.", "At 633 nm, depending on the polarisation, the reflectance runs from 86 to 89%, a contrast of 3 points.", "Between 0.5 and 5 eV, a small sphere of it in water absorbs with its most prominent peak at 2.42 eV, where its cross-section for each volume is 130 μm² per μm³ and ε is −3.4 + 1.8i. The sphere's plasmon needs ε₁ near −3.5 and a small ε₂."]}, "run_times": {"this_property": ["r²SCAN single point with independent-particle optics (12 atoms, 8×8×8 k-mesh, 71 empty bands): 40 min on 16 vCPUs (AMD EPYC)."]}}